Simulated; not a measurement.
{"formula": "Ta5Si3", "space_group": "I4/mcm", "property": "orbital make-up of the electronic states", "method": {"name": "r²SCAN, with Löwdin's projections of the states", "program": "our DFT code", "known_error": "In our tests on 61 crystals, our DFT code and VASP agreed within 0.05 eV on a centre and 1 point on a share nine times in ten, but another choice of orbitals often changes a share by 10 to 60% of itself, and typically moves a centre by 0.1 eV, or by 0.3 for an early metal's d and 0.7 for a metal's p."}, "notes": ["Our DFT code projects the states on free atoms' orbitals, made orthogonal by Löwdin's method, and our own script averages over energy, so counts and shares are approximate.", "A shell's centre is the mean energy of the middle 80% of its filled states, over all its element's atoms, and its marks are the means around their 10% and 90% points. Its count includes its share of the bonds, so a formally empty shell has one too.", "Energies are from the Fermi level, and states are counted down to −17 eV. A shell may have gaps between its marks, so its centre is a mean and needn't be a level. Weight in a distant band can pull a mark far out, and the centre too.", "Densities of states are of both spins, and are converged to about 5%, except beside narrow peaks and in dips. Those at the Fermi level are averaged over about 0.1 eV, so beside a steep edge they take in its tail.", "The rest of the states lies in shells that aren't named, such as most elements' outer s, or in no orbital, as between the atoms. Most metals' empty p shells aren't projected on, so their neighbours' counts and shares take in part of that weight.", "These states are calculated without spin–orbit coupling, which would split Ta 5d."], "caution": "The crystal's structure or ground state is in some doubt; see the notes after the results.", "values": {"filled_shells": {"Ta 5d": {"electrons_per_atom": 4.2, "centre_eV": -2.99, "lower_mark_eV": -6.7, "upper_mark_eV": -1.1}, "Si 3p": {"electrons_per_atom": 2.9, "centre_eV": -4.5, "lower_mark_eV": -7.5, "upper_mark_eV": -2.3}}, "states_at_the_fermi_level_per_eV_per_atom": 0.33, "mean_states_per_eV_per_atom_in_ranges_from_the_fermi_level": {"−1.5 to 0 eV": 0.33, "−0.3 to 0 eV": 0.31, "0 to 0.3 eV": 0.4, "0 to 1.5 eV": 0.55}, "shares_at_the_fermi_level_percent": {"Ta 5d": 86, "Si 3p": 8, "the rest": 6}, "states_at_the_fermi_level_per_eV_per_atom_of_its_element": {"Ta 5d": 0.46, "Si 3p": 0.07}}, "structure": {"cell": {"a": 6.526, "c": 11.865}, "sites": [["Ta", "4c", 0, 0, 0], ["Ta", "16l", 0.1651, 0.6651, 0.1499], ["Si", "4a", 0, 0, 0.25], ["Si", "8h", 0.3703, 0.8703, 0]], "relaxed_in": "r²SCAN", "starting_structure": "a measured one from the Crystallography Open Database"}, "ground_state": {"method": "r²SCAN", "program": "our DFT code", "energy_above_hull_meV_per_atom": 0, "magnetic_order": "none"}, "notes_on_the_results": {"notes": ["Within 1.5 eV of the Fermi level the density of states, per eV and atom and averaged over about 0.1 eV, is highest (0.75) at +1.30 eV. Within 1.5 eV of the Fermi level it is lowest (0.13) at −0.60 eV.", "The remaining notes are on the crystal's structure and ground state.", "Learned potentials relaxed some other structures of this formula and put them higher, and DFT didn't calculate them, so one may still be lower."]}, "run_times": {"this_property": ["Our DFT code, r²SCAN single point with density of states (16 atoms, 6×6×6 k-mesh, 12×12×12 k-mesh for the density of states): 15 s on 16 vCPUs (AMD EPYC)."]}}